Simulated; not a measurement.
{"formula": "C14H8Br2", "space_group": "C2/c", "property": "band gap", "method": {"name": "HSE06, without phonons or spin–orbit coupling, but for the values that name the coupling", "program": "dft", "known_error": ""}, "notes": ["HSE06's band edges were sought on its k-mesh, at points where the ground state's bands lie at or near their edges, and where its own levels pointed to a narrower gap. So a place that symmetry doesn't fix is usually taken from those bands, and is only rough.", "Coordinates of k are in the reciprocal axes of the conventional cell."], "structure": {"cell": {"a": 17.744, "b": 9.017, "c": 7.087, "beta": 111.96}, "sites": [["C", "8f", 0.0395, 0.2103, 0.3161], ["C", "8f", 0.0417, 0.0613, 0.8206], ["C", "8f", 0.0831, 0.0752, 0.389], ["C", "8f", 0.0842, 0.194, 0.8951], ["C", "8f", 0.1649, 0.0728, 0.5246], ["C", "8f", 0.1638, 0.1936, 0.029], ["C", "8f", 0.2046, 0.059, 0.0936], ["H", "8f", 0.0538, 0.2994, 0.8478], ["H", "8f", 0.1965, 0.1768, 0.5746], ["H", "8f", 0.1948, 0.2976, 0.0845], ["H", "8f", 0.2326, 0.4413, 0.8017], ["Br", "8f", 0.0947, 0.3916, 0.4104]], "relaxed_in": "r²SCAN+rVV10", "starting_structure": "a measured one from the Crystallography Open Database"}, "values": {"band_gap_eV": 3.56, "gap_type": "indirect", "valence_top_at": "near k = (0.17, 0, −0.32)", "conduction_bottom_at": "near k = (0, 0.28, 0)", "least_direct_gap_eV": 3.61, "least_direct_gap_at": "near k = (0.23, 0, −0.28)", "band_gap_with_spin_orbit_eV": 3.56}, "ground_state": {"method": "r²SCAN+rVV10", "program": "dft", "energy_above_hull_meV_per_atom": 164, "band_gap_eV": 2.94, "magnetic_order": "none"}, "notes_on_the_results": {"notes": ["Spin–orbit coupling doesn't change the gap in r²SCAN on this structure, and so is taken not to change HSE06's."]}, "run_times": {"this_property": ["HSE06 single point with band energies (48 atoms, 30 k-points, bands at 7 k-points): 42 s on 32 vCPUs (Intel Xeon).", "r²SCAN single point, 2 runs (48 atoms): 8 s (24 k-points) and 13 s (80 k-points) on 16 vCPUs (Intel Xeon).", "r²SCAN single point with band energies, 3 runs (48 atoms, 24 k-points): from 9 s (bands at 29 k-points) to 24 s (bands at 20 k-points) on 16 vCPUs (Intel Xeon), summing to 51 s.", "r²SCAN+SOC single point with band energies (48 atoms, 24 k-points, with a search for the band edges over many further k-points): 29 s on 16 vCPUs (Intel Xeon).", "Together these used 49 vCPU-minutes.", "Of these, the runs added for a study of the band edges with spin–orbit coupling (methods run: r²SCAN, r²SCAN+SOC) used 27 vCPU-minutes.", "A calculation may also rest on runs that weren't added for it."]}}